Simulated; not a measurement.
{"formula": "Ca3Ge2P4", "space_group": "P2_1/c", "property": "band gap", "method": {"name": "HSE06, without phonons or spin–orbit coupling, but for the values that name the coupling", "program": "dft", "known_error": "In our tests on 150 semiconductors to which it gave 1 to 4 eV, HSE06 missed the measured gap by 0.3 eV on average, and was up to about 1 eV too narrow in ionic ones."}, "notes": ["Coordinates of k are in the reciprocal axes of the conventional cell."], "structure": {"cell": {"a": 7.127, "b": 17.474, "c": 7.056, "beta": 111.73}, "sites": [["Ca", "4e", 0.2157, 0.1831, 0.0117], ["Ca", "4e", 0.2571, 0.0607, 0.5115], ["Ca", "4e", 0.2622, 0.5596, 0.5043], ["Ge", "4e", 0.2092, 0.6259, 0.0303], ["Ge", "4e", 0.3187, 0.742, 0.9158], ["P", "4e", 0.0049, 0.5592, 0.7502], ["P", "4e", 0.0367, 0.6852, 0.224], ["P", "4e", 0.4905, 0.1974, 0.7731], ["P", "4e", 0.4998, 0.5661, 0.2448]], "relaxed_in": "r²SCAN", "starting_structure": "a measured one from the Crystallography Open Database"}, "values": {"band_gap_eV": 1.37, "gap_type": "indirect", "valence_top_at": "Γ", "conduction_bottom_at": "zone-boundary point k = (0.5, 0, −0.5)", "least_direct_gap_eV": 1.44, "least_direct_gap_at": "Γ", "band_gap_with_spin_orbit_eV": 1.37}, "ground_state": {"method": "r²SCAN", "program": "dft", "energy_above_hull_meV_per_atom": 0, "band_gap_eV": 1.0, "magnetic_order": "none"}, "notes_on_the_results": {"notes": ["Spin–orbit coupling doesn't change the gap in r²SCAN on this structure, and so is taken not to change HSE06's."]}, "run_times": {"this_property": ["HSE06 single point with band energies (36 atoms, 12 k-points, bands at 4 k-points): 50 s on 32 vCPUs (AMD EPYC).", "r²SCAN+SOC single point with band energies (36 atoms, 12 k-points, with a search for the band edges over many further k-points): 41 s on 16 vCPUs (AMD EPYC).", "Together these used 38 vCPU-minutes.", "Of these, the runs added for a study of the band edges with spin–orbit coupling (methods run: r²SCAN+SOC) used 11 vCPU-minutes.", "A calculation may also rest on runs that weren't added for it."]}}